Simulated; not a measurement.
{"formula": "CrMn2", "space_group": "P-3m1", "property": "electric field gradients and quadrupole couplings", "method": {"name": "r²SCAN", "program": "dft", "known_error": "In our tests on 74 crystals, none a known magnet or with a U, 83 quadrupole couplings lay typically 10% from the measured ones, but small ones can be far off, and in four salts with nearly degenerate d orbitals Fe's Mössbauer splittings were mostly 1.6 to 3 times too large."}, "notes": ["The gradients are for atoms at rest. Vzz is the tensor's principal value of largest size. A coupling is the size of eQVzz/h, for the isotope's tabulated quadrupole moment Q (Stone, IAEA, INDC(NDS)-0833, 2021).", "The gradients are those of the magnetic state, whose order, uneven filling of the orbitals or slight distortion can give a site a gradient or an asymmetry that the structure's symmetry forbids. Where it makes a site's atoms differ, the largest is given. An NQR line leaves out the hyperfine field of that order, which would split it.", "The remaining notes are on the crystal's structure and ground state.", "r²SCAN puts the magnetic metals Cr, Fe and Co too low in energy beside many of their compounds, so one that has been made can seem unstable, most of all where that element is among its competing phases.", "r²SCAN can give a metal moments that are too large, or that the real one lacks, and can choose the wrong order.", "r²SCAN's large moments on Cr or Mn made several metals' volumes over 5% too large in our tests."], "caution": "Some of these results are doubtful; see the notes after them.", "values": {"sites": {"Cr": {"Vzz_1e21_V_per_m2": 0.12, "asymmetry": 0.0, "isotope": "53Cr", "quadrupole_coupling_size_MHz": 0.423, "highest_NQR_line_MHz": 0.212}, "Mn": {"Vzz_1e21_V_per_m2": -0.24, "asymmetry": 0.0, "Vzz_axis": "along c (towards a neighbouring Mn)", "isotope": "55Mn", "quadrupole_coupling_size_MHz": 1.9, "highest_NQR_line_MHz": 0.569}}}, "structure": {"cell": {"a": 4.346, "c": 2.669}, "sites": [["Cr", "1a", 0, 0, 0], ["Mn", "2d", "1/3", "2/3", 0.328]], "relaxed_in": "r²SCAN", "starting_structure": "a calculated one from the Alexandria database"}, "ground_state": {"method": "r²SCAN", "program": "dft", "energy_above_hull_meV_per_atom": 29, "magnetic_order": "antiferromagnetic"}, "notes_on_the_results": {"notes": ["By Löwdin's projections, Mn's d orbitals hold 5.56 electrons, and dxy + dx²−y² − (dxz + dyz)/2 − dz² is +0.01, with z along the axis of Vzz. These counts move charge from anions to cations, so they compare only between sites with like neighbours, and to about 0.03 electron. A positive imbalance makes Vzz more positive, but uneven p orbitals, which aren't counted, often outweigh it.", "At Cr, a coarser mesh of k-points may change the gradient by up to a quarter, or by 0.04 × 10²¹ V/m² where it is small.", "The remaining notes are on the crystal's structure and ground state.", "Against the structure on which the magnetic orders were first compared, the lowest one's relaxation strains the crystal by up to 3.6% and shifts atoms by up to 0.08 Å."]}, "run_times": {"this_property": ["r²SCAN single point with electric field gradients, 2 runs (6 atoms, spin-polarised): 17 s (2,304 k-points) and 39 s (5,445 k-points) on 16 vCPUs (Intel Xeon).", "r²SCAN single point (6 atoms, 1,152 k-points, spin-polarised): 59 s on 4 vCPUs (Intel Xeon).", "Together these used 19 vCPU-minutes."]}}